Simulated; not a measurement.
{"formula": "SrCaMnTiO6", "space_group": "Pma2", "property": "refractive index and optical absorption", "method": {"name": "r²SCAN+U by independent particles, moved to HSE06's gap, without excitons, local fields, phonons or spin–orbit coupling", "program": "dft", "known_error": "We have no test on magnets, and in our tests on 54 other crystals with direct gaps over 1.2 eV, it missed the refractive index measured below the gap by 3% on average."}, "notes": ["In a magnet one shift for all transitions is crude, and those within an ion's own shell, which colour many such crystals, are missing.", "The onsets share the error of HSE06's gap. In our tests on 44 magnetic insulators of 3d metals, HSE06 missed the measured gap, mostly an edge of absorption, by 0.7 eV on average, and was usually too wide.", "The remaining notes are on the crystal's structure and ground state.", "In our tests on oxides, the gap in r²SCAN with a U missed measured ones by 0.5 eV on average, and was about as often too wide as too narrow.", "r²SCAN+U can choose the wrong magnetic order, or give one to a crystal that really has none."], "caution": "Some of these results are doubtful; see the notes after them.", "values": {"refractive_index_at_long_wavelengths": 2.39, "electronic_permittivity": 5.72, "refractive_index_at_589_nm": 2.61, "refractive_index_at_589_nm_by_polarisation": {"along a": 2.64, "along b": 2.67, "along c": 2.5}, "birefringence_at_long_wavelengths": 0.069, "birefringence_at_589_nm": 0.168, "abbe_number": null, "onset_of_direct_absorption_at_1_per_μm_eV": 2.41, "onset_above_band_gap_eV": 0.36, "onset_of_direct_absorption_at_10_per_μm_eV": 2.86, "direct_absorption_at_589_nm_per_μm": 0.03, "efficiency_of_an_ideal_solar_cell_0.5_μm_thick_by_direct_absorption_percent": 12.2}, "structure": {"cell": {"a": 5.401, "b": 5.431, "c": 7.605}, "sites": [["Sr", "2c", 0.25, 0.2466, 0], ["Ca", "2c", 0.25, 0.2539, 0.488], ["Mn", "2c", 0.25, 0.7519, 0.2488], ["Ti", "2c", 0.25, 0.7517, 0.7399], ["O", "2a", 0, 0, 0.2218], ["O", "2a", 0, 0, 0.7679], ["O", "2b", 0, 0.5, 0.2851], ["O", "2b", 0, 0.5, 0.7106], ["O", "2c", 0.25, 0.704, 0.0021], ["O", "2c", 0.25, 0.8141, 0.4901]], "relaxed_in": "r²SCAN+U (U = 1.7 eV on Mn and 1.4 eV on Ti)", "starting_structure": "a calculated one from the Materials Project"}, "ground_state": {"method": "r²SCAN+U", "program": "dft", "energy_above_hull_meV_per_atom": 30, "magnetic_order": "antiferromagnetic"}, "notes_on_the_results": {"notes": ["Every transition is moved up by 1.01 eV, which makes the least direct gap 2.04 eV, as in HSE06. That is also its band gap.", "The transition across r²SCAN+U's least direct gap is forbidden or nearly so: its Kane energy 2|p|²/m is under 0.01 eV. The first transition at that point whose mean Kane energy is 1 eV or more lies 0.71 eV higher.", "Direct absorption that is under 1 per μm, but can still matter in a thick piece, begins at the least direct gap of 2.04 eV.", "Some polarisation reaches 1 per μm at 2.38 eV, and at 2.80 eV all of them do, a spread of 0.42 eV. By axis, it is first reached at 2.44 eV along a, 2.38 eV along b and 2.80 eV along c.", "Up to 9 eV, the mean ε₂, smoothed by 0.1 eV, has peaks of 3.8 at 3.2 eV and 7.3 at 6.0 eV.", "Light of 589 nm lies above the direct gap, so the index there is the real part of a complex one, which we haven't tested and which can change fast with the wavelength. The mean index rises by 0.2611 from 656 to 486 nm, for an Abbe number of 6.2, which doesn't count, since the crystal absorbs at or near those wavelengths.", "Sunlight (AM1.5G) offers 13.6 mA/cm² above the band gap of 2.04 eV, of which a film 500 nm thick on a mirror, with no reflection at its front, absorbs 7.7. With only the radiative loss of a perfect absorber with that gap, a film's efficiency would be 12.2%.", "The remaining notes are on the crystal's structure and ground state.", "Another structure of this formula, one from the Materials Project in space group P2_1, lies 19 meV per atom below the crystal."]}, "run_times": {"this_property": ["HSE06 single point with band energies (40 atoms, 18 k-points, bands at 6 k-points, spin-polarised): 3.6 min on 16 vCPUs (AMD EPYC).", "r²SCAN+U single point with independent-particle optics (40 atoms, 100 k-points, 50-point k-mesh for the optics, 350 bands, k·p interpolation between the k-points, spin-polarised): 3.8 min on 16 vCPUs (AMD EPYC).", "r²SCAN+U single point with independent-particle optics (40 atoms, 100 k-points, 1 k-point for the optics, 129 empty bands, spin-polarised): 2.4 min on 16 vCPUs (AMD EPYC).", "Together these used 2.6 vCPU-hours."]}}